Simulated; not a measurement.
{"formula": "Ag3Sn2Si3P6", "space_group": "I-43m", "property": "Seebeck coefficient against doping and temperature", "of": {"carriers": "electrons"}, "method": {"name": "Boltzmann equation at a constant relaxation time, on r²SCAN's bands with spin–orbit coupling", "program": "The DFT code and BoltzTraP2 26.3.1", "known_error": "In our tests on 18 doped crystals with gaps under 1 eV in r²SCAN, it missed 76 measured coefficients by 24 μV/K in the median, and nine in ten by under 100."}, "notes": ["BoltzTraP2 interpolated the bands from 157 k-points that symmetry leaves distinct, and misses further points near the edges by about 2 meV.", "The undoped values hang on the gap, and the coefficient above all on the assumption that electrons and holes have the same relaxation time. At 300 K they hold only for a perfect crystal, since a real one's defects can outnumber so few carriers.", "Each mass is that of one parabolic band with as many electrons and the same conductivity or Seebeck coefficient. Those are of the electrons alone, and count the undoped crystal's own among them.", "While one sign of carrier conducts, the coefficient depends on how the relaxation time changes with energy, and not on its length. The second set of values has scattering in proportion to the density of states, which in doped crystals missed measurements by more, nearly always falling short, and sometimes had the wrong sign.", "The highest power factor is sought among the dopings of 10¹⁷ to 10²¹ per cm³ that give the coefficient the carriers' own sign, and leave the Fermi level within 0.5 eV of the gap.", "Doping only moves the Fermi level in the static crystal's bands, which is crude at 10²¹ per cm³. Phonon drag and polarons are left out, and whether the crystal can be so doped or so heated isn't calculated."], "caution": "Some of these results are doubtful; see the notes after them.", "values": {"net_doping_per_cm3": [1e+18, 1e+19, 1e+20, 1e+21], "seebeck_coefficient_microvolt_per_K": {"300 K": [-478, -291, -124, -49], "600 K": [-64, -212, -217, -93], "900 K": [-12, -40, -192, -125]}, "seebeck_coefficient_with_scattering_by_density_of_states_microvolt_per_K": {"300 K": [-413, -221, -55, -6], "600 K": [-195, -236, -133, -18], "900 K": [-41, -61, -135, -42]}, "conductivity_over_relaxation_time_1e18_per_ohm_m_s": {"300 K": [0.083, 0.8, 6.5, 36], "600 K": [0.74, 0.94, 5.0, 32], "900 K": [3.2, 3.3, 4.9, 28]}, "undoped_seebeck_coefficient_microvolt_per_K": {"300 K": -185, "600 K": -42, "900 K": -8}, "undoped_seebeck_coefficient_with_scattering_by_density_of_states_microvolt_per_K": {"300 K": -524, "600 K": -186, "900 K": -39}, "undoped_conductivity_over_relaxation_time_1e18_per_ohm_m_s": {"300 K": 0.012, "600 K": 0.73, "900 K": 3.2}, "undoped_carriers_of_each_sign_per_cm3": {"300 K": 9.9e+16, "600 K": 7.9e+18, "900 K": 4.3e+19}, "fermi_level_above_the_conduction_band_bottom_eV": {"300 K": [-0.08, -0.02, 0.06, 0.23], "600 K": [-0.13, -0.1, 0.01, 0.2], "900 K": [-0.13, -0.12, -0.05, 0.17]}, "conductivity_mass_in_electron_masses": {"300 K": [0.34, 0.35, 0.43, 0.79], "600 K": [0.52, 0.52, 0.57, 0.87], "900 K": [0.72, 0.72, 0.74, 1.0]}, "seebeck_mass_in_electron_masses": {"300 K": [0.94, 0.95, 1.0, 1.6], "600 K": [1.2, 1.2, 1.2, 1.7], "900 K": [1.4, 1.4, 1.4, 1.6]}, "highest_power_factor_over_relaxation_time_1e10_W_per_m_K2_s": {"300 K": 10, "600 K": 30, "900 K": 45}, "doping_at_that_power_factor_per_cm3": {"300 K": 6e+19, "600 K": 6e+20, "900 K": 7e+20}, "seebeck_coefficient_at_that_power_factor_microvolt_per_K": {"300 K": -152, "600 K": -119, "900 K": -145}, "gap_of_these_bands_eV": 0.35}, "structure": {"cell": {"a": 10.407}, "sites": [["Ag", "12e", 0.1966, 0, 0], ["Sn", "8c", 0.2053, 0.2053, 0.2053], ["Si", "12d", 0.25, 0.5, 0], ["P", "24g", 0.1257, 0.1257, 0.6266]], "relaxed_in": "r²SCAN", "starting_structure": "a measured one from the Crystallography Open Database"}, "ground_state": {"method": "r²SCAN", "program": "dft", "energy_above_hull_meV_per_atom": 0, "magnetic_order": "none"}, "notes_on_the_results": {"notes": ["The undoped crystal's own electrons and holes change the coefficient by 10 μV/K or more up to 10¹⁹ per cm³ at 600 K and up to 10²⁰ at 900 K, and the second set's often at heavier doping and lower temperature too. Those values hang on the gap, and on giving electrons and holes the same relaxation time. r²SCAN usually makes a gap too narrow. HSE06 gives these bands a gap of 0.49 eV.", "The bands have a gap of 0.35 eV, against a gap of 0.36 eV without spin–orbit coupling.", "Within 0.3 eV of their bottom, the conduction bands have minima at a point near k = (0.71, 0, 0) (6 valleys), at a point near k = (0.83, 0.17, 0.17) (8 valleys, in one spin–orbit branch, 0.15 eV higher) and at a point near k = (0.17, 0.17, 0.17) (8 valleys, 0.29 eV higher). Here k is in the reciprocal axes of the conventional cell. Valleys with a barrier of under 15 meV between them count as one. Where the coupling parts the spins, a valley that is named for a point may lie beside it.", "The remaining notes are on the crystal's structure and ground state.", "In r²SCAN, a gap as narrow as this crystal's is often half the real one, or less."]}, "run_times": {"this_property": ["r²SCAN+SOC single point with band energies, 4 runs (28 atoms, 32 k-points): from 41 s (bands at 8 k-points) to 2.5 min (bands at 78 k-points) on 16 vCPUs (AMD EPYC), summing to 6.6 min.", "BoltzTraP2, band interpolation and Boltzmann transport (28 atoms, 20 bands, 157 irreducible k-points): 5 s on 4 vCPUs (AMD EPYC).", "BoltzTraP2, band interpolation and search for valleys (28 atoms, 20 bands, 157 irreducible k-points): 3 s on 4 vCPUs (AMD EPYC).", "Together these used 1.8 vCPU-hours."]}}